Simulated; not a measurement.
{"material": "amorphous Zr₈₂La₁₈ oxynitride with 42% N", "nominal_atomic_percent": {"La": 6.98, "N": 25.71, "O": 35.51, "Zr": 31.8}, "how_its_cells_were_made": "The learned potential PET-MAD-S 1.6 cooled 6 melts of about 100 atoms (starting temperature 3800 to 4200 K) at 83 to 270 K/ps, with its pressure corrected to DFT's, to 45% of their starting temperature, and then to 300 K in a few ps. VASP, in r²SCAN+rVV10 without spin, then relaxed each glass's atoms and volume at 0 K. Springs kept the hot anions from pairing. So fast a quench leaves more disorder than a real glass has, and the composition may really crystallise or unmix.", "cell": "Number 6 of 6. One cell's values scatter about the glass's.", "atoms_in_the_cell": {"La": 7, "N": 27, "O": 36, "Zr": 33}, "structure": {"method": "A learned potential's quench, last relaxed in r²SCAN+rVV10 by our DFT code.", "cubic_cell_side_angstrom": 11.147, "positions_angstrom": {"La": [[5.35, 0.22, 3.09], [5.06, 7.52, 1.96], [8.77, 5.07, 7.58], [1.1, 4.85, 6.64], [0.13, 3.1, 0.31], [3.28, 4.76, 3.59], [3.75, 8.46, 5.59]], "N": [[2.6, 3.29, 1.37], [8.11, 9.16, 8.35], [5.51, 3.74, 4.33], [3.7, 4.21, 6.54], [3.1, 0.42, 1.75], [10.21, 6.52, 3.04], [4.76, 1.91, 7.93], [5.78, 2.03, 1.3], [1.16, 2.08, 7.0], [2.21, 10.54, 8.46], [10.17, 6.99, 0.21], [3.87, 0.05, 6.01], [10.97, 10.69, 6.76], [6.79, 3.79, 6.78], [6.36, 1.18, 5.18], [1.12, 9.22, 1.0], [4.21, 0.2, 10.27], [8.16, 0.88, 7.21], [2.53, 5.37, 9.27], [5.05, 5.13, 1.54], [11.08, 2.43, 2.8], [9.61, 3.27, 5.52], [8.66, 9.62, 11.09], [1.16, 0.04, 3.89], [5.04, 9.13, 8.69], [7.05, 0.71, 9.86], [9.38, 1.21, 0.68]], "O": [[4.64, 3.77, 10.26], [10.46, 7.59, 8.63], [7.55, 10.66, 3.42], [7.95, 2.38, 2.97], [10.13, 1.63, 8.79], [7.34, 6.45, 8.96], [4.57, 6.52, 4.45], [10.86, 4.81, 8.75], [8.07, 4.93, 3.67], [7.57, 4.33, 0.78], [2.02, 7.3, 7.28], [1.86, 8.15, 9.69], [1.09, 5.47, 0.4], [7.28, 6.56, 6.13], [9.53, 0.44, 4.83], [4.67, 6.47, 10.42], [9.95, 4.35, 1.61], [1.58, 9.35, 5.85], [10.06, 5.97, 5.8], [2.23, 2.43, 9.71], [6.2, 9.75, 1.39], [7.44, 3.51, 9.59], [2.99, 2.19, 4.44], [10.83, 10.24, 9.47], [0.97, 8.41, 3.56], [7.33, 6.95, 0.28], [4.06, 8.92, 0.25], [9.06, 8.87, 5.01], [7.63, 7.54, 2.81], [4.82, 6.83, 7.26], [9.98, 10.18, 2.45], [0.98, 0.66, 11.04], [1.08, 4.7, 4.35], [2.72, 6.57, 1.92], [4.04, 9.26, 3.38], [6.23, 9.28, 5.93]], "Zr": [[6.59, 8.11, 7.55], [7.59, 2.11, 0.15], [3.46, 3.54, 8.57], [0.63, 7.18, 1.81], [2.54, 9.96, 10.71], [3.92, 1.9, 0.34], [8.76, 7.86, 9.99], [9.51, 1.15, 2.83], [8.81, 10.95, 9.02], [0.93, 1.02, 8.89], [8.73, 6.91, 4.62], [3.18, 5.13, 0.31], [10.92, 9.75, 4.7], [6.34, 5.28, 10.53], [2.22, 9.85, 2.68], [10.34, 4.3, 3.7], [1.88, 0.4, 5.88], [6.79, 2.15, 8.19], [7.68, 10.71, 5.57], [4.59, 2.21, 5.8], [10.62, 10.46, 0.42], [5.76, 10.07, 10.53], [5.46, 5.27, 5.95], [1.9, 1.8, 2.83], [3.52, 7.19, 8.83], [7.57, 2.93, 5.03], [0.76, 9.05, 7.84], [8.81, 6.0, 1.54], [0.53, 6.34, 9.76], [4.19, 11.0, 8.07], [6.33, 3.85, 2.43], [8.09, 9.33, 2.0], [10.16, 1.56, 6.61]]}}, "density": {"method": "The volume that VASP's r²SCAN+rVV10 gave after the learned potential's quench.", "known_error": "It was 4% from the measured density (root mean square) in 45 oxide glasses and dense films.", "g_per_cm3": 5.92}, "thermal_conductivity": {"method": "Calculated by the harmonic theory of Allen and Feldman, in r²SCAN+rVV10 without spin, by our plane-wave PAW DFT code. That relaxed the cell's atoms again at its volume, to 0.003 eV/Å, and found its force constants by perturbation theory, at 500 eV and Γ. They were interpolated to 4×4×4 wavevectors, with the long-ranged forces of the Born charges. A mode's diffusivity sums its couplings to the others by the heat flux, and we gave that sum's delta function a Gaussian's standard deviation of 1 meV, which is four spacings of the lower half of the modes. The modes have Bose–Einstein statistics, and the structure is frozen at every temperature. Anharmonicity, the long free paths of sound waves, any electrons' heat and a film's interfaces are left out.", "known_error": "It usually reads low, and it failed its check on films. For about 55 bulk oxide glasses at room temperature, it gave a median 0.8 of the measured value, and 0.65 to 1.1 for eight in ten. About a quarter of those were measured as diffusivities, which we multiplied by our own heat capacities. For 19 oxide and nitride films the median was 0.8 too, but that range was 0.5 to 1.6, and it predicted the changes between one laboratory's films no better than assuming none. In–Zn and In–Ga–Zn oxides read 0.45 to 0.75, and no oxide of Hf or Zr could be checked. Other temperatures are nearly unchecked, and the cold values can be much lower still, as Si₃N₄'s was at 100 K.", "at_300_k_w_per_m_k": 0.944, "along_x_y_and_z_at_300_k_w_per_m_k": [0.941, 0.9, 0.991], "by_temperature_w_per_m_k": {"100 K": 0.469, "150 K": 0.659, "200 K": 0.791, "250 K": 0.882, "300 K": 0.944, "400 K": 1.02, "500 K": 1.06, "600 K": 1.08}}, "dielectric_response": {"method": "Perturbation theory in r²SCAN+rVV10 by our DFT code, on a shifted 2×2×2 mesh, with the ions' part from the harmonic modes at Γ. One soft mode can dominate that part in a cell.", "known_error": "These weren't themselves checked against measurements. In 356 oxide cells both constants were a median 2% above those of a method in VASP, whose static constant erred by about 25% against measured oxides. That one was 1.6 to 1.8 times too high for five of nine films with much La or Zr, and only 0.4 to 0.6 of the four highest measured constants, those of Nb₂O₅, SrTa₂O₆, LaLuO₃ and a bismuth borate.", "electronic_dielectric_constant": 6.31, "static_dielectric_constant": 32.6, "mean_born_charges_e": {"La": 4.37, "N": -3.45, "O": -2.81, "Zr": 4.96}}, "notes_on_the_results": {"remarks": ["1 of the 6 melts showed Bragg peaks at first, and ended amorphous only when cooled again, faster."]}, "run_times": ["r²SCAN+rVV10 relaxation, perturbation theory with a field and Allen–Feldman sums in our DFT code (103 atoms): 959 s on 16 vCPUs (AMD EPYC)."]}